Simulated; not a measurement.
{"formula": "Er5Au2Sb", "space_group": "I4/mcm", "property": "surface energy and work function", "of": {"face": "(1 1 0)", "terminations": ["Er2Sb2, with 2 Er at 1.07 Å beneath it as cut", "2 Er, with Au at 0.20 Å beneath it as cut"]}, "method": {"name": "r²SCAN on a slab", "program": "our DFT code", "known_error": "In our r²SCAN tests, work functions were 0.2 eV too low on average and up to 0.7 (37 faces of 16 crystals), and five elements' mean surface energies within 21% of measurement; compounds' are untested."}, "notes": ["The surface stress is rough: in our test on one face of a metal, it went from 0.8 to 1.9 N/m with the mesh and the thickness.", "The cut breaks 13.9 Er–Er (3.50 to 3.52 Å), 11.1 Er–Au (2.96 to 3.09 Å) and 11.1 Er–Sb (3.31 Å) bonds per nm², for the two new faces together.", "The slab's two sides differ, so its energy and stress are their means, and any pair of numbers is in the order of the terminations.", "The slab is bare and stoichiometric. A learned potential (PET-OMat) chose its cut and starting positions, from which r²SCAN relaxed it, with its middle held. A reconstruction may have been missed, and no other thickness was tried.", "The values leave out spin–orbit coupling.", "The remaining notes are on the crystal's structure and ground state.", "Er is calculated as trivalent, with its 4f electrons held in the core, so their moment and levels are left out. Its PAW file is pslibrary's, regenerated with an added f projector that was set by agreement with VASP.", "The ground state's values with spin–orbit coupling are our DFT code's without it, plus the changes that VASP finds in r²SCAN, since our DFT code can't add it with our PAW files that hold 4f electrons in the core."], "values": {"mean_surface_energy_J_per_m2": 1.22, "work_function_eV": [3.19, 3.14], "mean_tensile_surface_stress_averaged_over_directions_N_per_m": 1.5, "outer_atoms_move_out_from_slab_middle_A": [{"Sb": -0.11, "Er": -0.04}, {"Er": -0.17}]}, "structure": {"cell": {"a": 7.963, "c": 12.822}, "sites": [["Er", "4c", 0, 0, 0], ["Er", "16l", 0.1553, 0.6553, 0.1419], ["Au", "8h", 0.3624, 0.8624, 0], ["Sb", "4a", 0, 0, 0.25]], "relaxed_in": "r²SCAN", "starting_structure": "a calculated one from the Materials Project", "slab": {"atoms": 32, "thickness_A": 11.3, "surface_cell": {"a": 8.53, "b": 8.53, "gamma": 97.4}}}, "ground_state": {"method": "r²SCAN", "program": "our DFT code", "energy_above_hull_meV_per_atom": 10, "magnetic_order_without_4f_moments": "none"}, "notes_on_the_results": {"notes": ["Another cut of this face gives 1.26 J/m², as the mean of its two sides."]}, "run_times": {"this_property": ["The learned potential PET-OMat, first guess at the structure, which DFT may not use (16 atoms): 12 s on 4 vCPUs (AMD EPYC).", "The learned potential PET-OMat, screening and relaxations of candidate slabs, 3 runs (at most 112 atoms): from 61 s (1 face) to 4.9 min (13 faces) on 16 vCPUs (AMD EPYC), summing to 6.9 min.", "Our DFT code, r²SCAN relaxation in a fixed cell, 6 runs (cell with vacuum): from 27 s (32 atoms, 25 k-points, 5 steps) to 5.2 min (64 atoms, 15 k-points, 5 steps) on 16 vCPUs, summing to 14 min.", "Our DFT code, r²SCAN single point, 11 runs: from 29 s (32 atoms, 49 k-points, cell with vacuum) to 5.8 min (64 atoms, 28 k-points, cell with vacuum) on 16 vCPUs, summing to 21 min.", "Together these used 11 vCPU-hours.", "These runs were for 6 cuts of its faces together."]}}